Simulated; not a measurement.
{"formula": "C24H26N4", "space_group": "P-1", "property": "effective masses", "method": {"name": "r²SCAN+rVV10 without spin–orbit coupling or phonons, as the bare bands' conductivity masses, averaged over each edge's carriers at 300 K", "program": "The DFT code and BoltzTraP2 26.3.1"}, "notes": ["A carrier's mass is the harmonic mean over directions.", "The distance to the next band is the least at one k-point, among the states within 0.1 eV of the edge.", "A density-of-states mass gives the effective density of states at 300 K, and can lie under the conductivity mass where a band isn't parabolic.", "Coordinates of k are in the reciprocal axes of the conventional cell.", "The remaining notes are on the crystal's structure and ground state.", "In a crystal of molecules, the gap in r²SCAN+rVV10 was typically 35 to 45% narrower than by G₀W₀ in our tests."], "values": {"electron_mass_mₑ": 12, "electron_masses_by_direction_mₑ": {"at 8° from [110]": 5.1, "at 20° from [1−10]": 36, "at 17° from the normal to the ab plane": 42}, "electron_density_of_states_mass_mₑ": 11, "effective_density_of_conduction_states_at_300_K_per_cm3": 9.4e+20, "conduction_bottom_at": "zone-boundary point k = (0.5, 0, 0)", "distance_to_the_next_conduction_band_eV": 0.77, "hole_mass_mₑ": 28, "hole_masses_by_direction_mₑ": {"at 22° from [1−10]": 21, "at 13° from [111]": 30, "at 12° from [01−1]": 38}, "hole_density_of_states_mass_mₑ": 16, "effective_density_of_valence_states_at_300_K_per_cm3": 1.6e+21, "valence_top_at": "near k = (−0.44, 0.27, 0.01)", "distance_to_the_next_valence_band_eV": 0.01}, "structure": {"cell": {"a": 7.476, "b": 7.639, "c": 9.391, "alpha": 101.61, "beta": 110.32, "gamma": 95.86}, "sites": [["C", "2i", -0.0003, -0.0017, 0.2073], ["C", "2i", 0.0494, 0.1732, 0.1974], ["C", "2i", 0.0941, 0.3584, 0.7651], ["C", "2i", 0.1014, 0.9457, 0.3451], ["C", "2i", 0.1734, 0.7269, 0.5017], ["C", "2i", 0.2473, 0.0826, 0.4663], ["C", "2i", 0.2815, 0.2539, 0.4437], ["C", "2i", 0.3232, 0.6071, 0.177], ["C", "2i", 0.3772, 0.7227, 0.1222], ["C", "2i", 0.4395, 0.8613, 0.0603], ["C", "2i", 0.4529, 0.0447, 0.1321], ["C", "2i", 0.4873, 0.8184, 0.9269], ["H", "2i", 0.0275, 0.7875, 0.9094], ["H", "2i", 0.0714, 0.3779, 0.8758], ["H", "2i", 0.1166, 0.0956, 0.8907], ["H", "2i", 0.0959, 0.4882, 0.7342], ["H", "2i", 0.1283, 0.5826, 0.4868], ["H", "2i", 0.153, 0.8046, 0.6046], ["H", "2i", 0.2357, 0.319, 0.7834], ["H", "2i", 0.2749, 0.5052, 0.2279], ["H", "2i", 0.3284, 0.7516, 0.5226], ["H", "2i", 0.3315, 0.057, 0.5772], ["H", "2i", 0.392, 0.3592, 0.5382], ["H", "2i", 0.4143, 0.0776, 0.234], ["H", "2i", 0.4788, 0.6771, 0.8716], ["N", "2i", 0.0614, 0.7755, 0.3599], ["N", "2i", 0.1878, 0.303, 0.3119]], "relaxed_in": "r²SCAN+rVV10", "starting_structure": "a measured one from the Crystallography Open Database"}, "ground_state": {"method": "r²SCAN+rVV10", "program": "dft", "energy_above_hull_meV_per_atom": 234, "magnetic_order": "none"}, "notes_on_the_results": {"notes": ["The remaining notes are on the crystal's structure and ground state.", "Its volume ends 7% smaller than in the measured structure from which it began. The calculation leaves out thermal and zero-point expansion."], "on_the_method": {"known_error": "We have no test on crystals of molecules or on bands as narrow as its electrons' and holes', whose masses depend strongly on the functional, and whose real carriers often hop as small polarons."}}, "run_times": {"this_property": ["r²SCAN+rVV10 single point with band energies, 5 runs (54 atoms, 3×3×3 k-mesh): from 11 s (bands at 2 k-points) to 39 s (bands at 320 k-points) on 16 vCPUs, summing to 2.1 min.", "BoltzTraP2, band interpolation and Boltzmann transport (54 atoms, 3 bands, 324 irreducible k-points): 2 s on 4 vCPUs (AMD EPYC).", "Together these used 34 vCPU-minutes."]}}